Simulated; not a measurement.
{"formula": "Sc2Cu3Zn", "space_group": "P6_3/mmc", "property": "Bader charges", "method": {"name": "r²SCAN, with Bader's analysis of the density", "program": "our DFT code", "known_error": "In our tests on over 100 crystals, our DFT code's and VASP's mean charges of an element differed by 0.01 e in the median, and by about 0.3 e at most, in perchlorates, where our DFT code's match a calculation with all the electrons."}, "notes": ["A Bader charge is not an oxidation state: in a salt it's usually smaller, and in an alloy it also counts how the atoms share the space.", "Our own script averages the atoms' charges, and gives any maximum of the density on a bond between two like atoms of a non-metal or metalloid to those atoms.", "Electrons between the atoms, as in an electride, count as an atom's unless the density has a maximum there."], "structure": {"cell": {"a": 5.087, "c": 8.104}, "sites": [["Sc", "4f", "1/3", "2/3", 0.0563], ["Cu", "6h", 0.8306, 0.6612, 0.25], ["Zn", "2a", 0, 0, 0]], "relaxed_in": "r²SCAN", "starting_structure": "a calculated one from the Alexandria database"}, "values": {"mean_charges_e": {"Sc": 1.49, "Cu": -0.78, "Zn": -0.64}, "mean_basin_volumes_Å3": {"Sc": 11.8, "Cu": 16.8, "Zn": 16.8}}, "ground_state": {"method": "r²SCAN", "program": "our DFT code", "energy_above_hull_meV_per_atom": 5, "magnetic_order": "none"}, "run_times": {"this_property": ["Our DFT code, r²SCAN single point with Bader charges (12 atoms, 600 k-points): 33 s on 4 vCPUs (AMD EPYC)."]}}